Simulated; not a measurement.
{"formula": "RhAsS", "space_group": "Pca2_1", "property": "band gap under pressure", "method": {"name": "r²SCAN, from cells of slightly less and more volume with the shape and atoms relaxed, at 0 K", "program": "dft", "known_error": "In our tests of r²SCAN on nine mostly stiff crystals without moments, the gap's dE/d ln V was on average 1.0 eV from the measured one and its dE/dP 7 meV per GPa, though a soft crystal's error per GPa can be many times that."}, "notes": ["The remaining notes are on the crystal's structure and ground state.", "The gap in r²SCAN is typically 20 to 30% too narrow, by our tests."], "structure": {"cell": {"a": 5.808, "b": 5.818, "c": 5.8}, "sites": [["Rh", "4a", 0.0001, 0.2469, 0], ["As", "4a", 0.1145, 0.6339, 0.1146], ["S", "4a", 0.1133, 0.1366, 0.3875]], "relaxed_in": "r²SCAN", "starting_structure": "a calculated one from the Open Quantum Materials Database"}, "values": {"gap_slope_with_pressure_meV_per_GPa": 20.5, "gap_slope_with_log_volume_eV": -3.19, "least_direct_gap_slope_with_log_volume_eV": -2.64, "hydrostatic_bulk_modulus_GPa": 155}, "ground_state": {"method": "r²SCAN", "program": "dft", "energy_above_hull_meV_per_atom": 0, "band_gap_eV": 1.36, "magnetic_order": "none"}, "notes_on_the_results": {"notes": ["With 2% less and more volume (steps of 0.02 in ln V), and the shape and atoms relaxed, the pressure changes by +3.26 and −2.95 GPa, which is a bulk modulus of 155 GPa. Each 1% of volume changes a by 0.33%, b by 0.34% and c by 0.33%.", "The r²SCAN gap changes by +65 meV when squeezed and by −63 meV when stretched, so dE/d ln V is −3.19 eV and dE/dP is 20.5 meV per GPa.", "The least direct gap changes by +51 meV when squeezed and by −54 meV when stretched, so its dE/d ln V is −2.64 eV and its dE/dP is 17.0 meV per GPa."]}, "run_times": {"this_property": ["r²SCAN relaxation in a fixed cell, 6 runs (12 atoms, 200 k-points): from 13 s (2 steps) to 27 s (4 steps) on 16 vCPUs (AMD EPYC), summing to 1.9 min.", "r²SCAN single point with band energies, 3 runs (12 atoms, 54 k-points, bands at 46 k-points): 19 to 22 s each on 4 vCPUs (AMD EPYC), summing to 61 s.", "Together these used 34 vCPU-minutes."]}}